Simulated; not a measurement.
{"formula": "Ti4AuAlC2", "space_group": "P-6m2", "property": "magnetic ground state among collinear orders", "method": {"name": "r²SCAN", "program": "dft", "known_error": "On metals with no moment on V to Ni or in an f shell in our tests, it told rightly whether a magnet has a net moment or is an antiferromagnet in 4 of 7, gave moments to 7 of 18 that have no magnetic order, and made weak magnets' moments several times too large. Its competing phases and elements may have used any of our builds. Put on one zero, their energies agreed within 0.13 meV per atom in nine of ten, but about one magnetic run in fifty ended in another state."}, "notes": ["The moments are spins alone, and a site's is that within a sphere whose radius is about 0.4 of its atom's shortest bond.", "A label such as Ti2 counts that element's sites, in the structure's order.", "The values with spin–orbit coupling rest on a further run, with no atom moved and the spins started along c. All the others leave it out."], "caution": "Some of these results are doubtful; see the notes after them.", "values": {"magnetic_order": "ferromagnetic", "kind_of_order_is_decided_in_this_method": false, "net_moment_μB_per_formula_unit": 0.4, "magnetisation_T": 0.042, "site_moments_μB": {"Ti2": 0.07}, "spin_polarisation_at_fermi_level_percent": -17, "with_spin_orbit": {"net_spin_moment_μB_per_formula_unit": 0.39}, "without_it_on_the_same_k_points": {"net_spin_moment_μB_per_formula_unit": 0.51}, "list_of_orders": [{"order": "parallel spins", "energy_meV_per_magnetic_atom": 0}, {"order": "no moments", "energy_meV_per_magnetic_atom": 2.8}]}, "structure": {"cell": {"a": 3.057, "c": 13.689}, "sites": [["Ti", "2g", 0, 0, 0.3338], ["Ti", "2h", "1/3", "2/3", 0.1649], ["Au", "1a", 0, 0, 0], ["Al", "1d", "1/3", "2/3", 0.5], ["C", "2i", "2/3", "1/3", 0.2492]], "relaxed_in": "r²SCAN", "starting_structure": "a calculated one from the Open Quantum Materials Database"}, "ground_state": {"method": "r²SCAN", "program": "dft", "energy_above_hull_meV_per_atom": 30}, "notes_on_the_results": {"notes": ["By their coarse meshes of k-points, the list's energies can be several meV off.", "The polarisation is averaged over about 0.1 eV, and is negative since it favours the minority spin.", "The magnetic order is undecided, since the lowest states are too close to rank with confidence. One of them has no moments, and the values are for another. DFT often gives a metal weak moments that the real one lacks, so this one's may not be real.", "No state is clearly lower than this one, of those found from six collinear starts. The list's distances and energies, per magnetic atom, are from rougher runs with fewer k-points, on the structure relaxed from parallel spins. With the full k-points, and relaxed only where that promised a gain, the best other state lies 3.5 meV per magnetic atom higher. One rougher run, whose opposed spins are slight within the atomic spheres, ended 0.3 meV per magnetic atom below parallel spins, and isn't counted among the other states. The atoms that count as magnetic here are half of the Ti."]}}